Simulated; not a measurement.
{"material": "amorphous InGaZnO₄", "defect": "Zr in place of In", "method": "These results are calculated by density functional theory, in the hybrid HSE06 unless a key names another functional. The film is modelled by 6 periodic cells, with no surface, which were chosen from 8 for a low energy and a wide gap. First the learned potential PET-MAD-S 1.6 quenched them from the melt at about 60 K/ps, with springs to keep hot anions from pairing. r²SCAN then aged each by keeping whichever of over 100 local disturbances lowered it, and r²SCAN+rVV10 relaxed it to zero stress. Plain r²SCAN then relaxed its atoms once more. Each site is a random In atom of a cell. The film only relaxes about the defect, and isn't melted or annealed with it, so an impurity that was there during growth may be bonded otherwise. Our plane-wave PAW DFT code relaxed each charge at fixed volume and spin, first in r²SCAN (500 eV) from distorted starts and from the neighbouring charges' structures, and then in HSE06 (450 eV) from the best of those, at the k-point (¼, ¼, ¼), with Γ too for the band edges. Spin–orbit coupling and zero-point motion are left out. Charged cells have Kumagai and Oba's correction, and vertical levels that of Gake et al., both in our own code, with the film's dielectric constants from perturbation theory in r²SCAN, at Γ in one to three of its cells.", "known_error": "In our tests, mostly on vacancies, H and main-group guests in oxides and nitrides, a site's thermodynamic level in HSE06 moved by 0.05 eV in VASP at the same structures (root mean square), by 0.2 in a cell four times as large, and by 0.2 with 60% more starts, which moved a mean of six sites by 0.1. Most hardly moved, and a few by 1 eV or more. Those starts moved HSE06's vertical levels by 0.4 eV, and formation energies in both HSE06 and r²SCAN by 0.2, apart from two sites in Si₃N₄. Where we compared them, HSE06's gaps of such cells lay from about 1.5 eV under measured ones (SiO₂ and AlN) to about 1 over (Nb₂O₅), so whether a level near an edge is in a real film's gap isn't settled.", "check_against_measurements": "In HSE06, eleven vertical levels in amorphous oxides were 0.9 eV from measured absorption, photoemission and detrapping energies (root mean square), which misses our bar of 0.6, though an absorption also has the attraction that these leave out. The error in a change was 1.2 eV, against 2.1 for predicting none. HSE06's thermodynamic levels in two silicate glasses failed against redox potentials in melts: under 80% of pairs were in order, and changes were worse than predicting none. A melt compensates each charge and these cells don't, and the errors follow the defect's charge, by about 1 eV for each unit.", "definitions": "A level is the Fermi level at which two relaxed charges are equal in energy, whatever barrier lies between them. A vertical level keeps the atoms of its first charge, and has no attraction between electron and hole. Each method's edges are its own highest filled and lowest empty levels of the same cell with nothing added. They can be tail states, and they and the film's own traps can lie on the miscoordinated atoms that a fast quench leaves. U is the level at which a charge gains an electron less that at which it loses one. It is given only at sites where every carrier is on or beside the defect, and the spin on the Zr changes in both steps with no bond between anions made or broken, so its mean needn't be the difference of the mean levels. A carrier counts as spread if under about half of it lies in a sphere of 15 atoms' volume. So small a cell can't hold a shallow, hydrogen-like state. A state with no unpaired electron is spin-restricted. Each method has its own state of each charge, which is the lowest that it found, except that one with a spread carrier has to be 0.7 eV lower to count, and one with a carrier trapped elsewhere 0.5 eV. Charges that weren't tried can be lower, as the film itself can trap further carriers. A bond is any contact within 0.45 Å of the covalent radii's sum that no third atom bridges at over 80°. Formation energies have the Fermi level at the method's own valence edge, and exchange atoms with ω-Zr and tetragonal In. They leave out what the glass itself gained, where undoing the defect shows a gain. If the Zr held all the change, its formal valence would be the charge plus 3. An atom's spin or share is that in its Voronoi cell.", "charges_tried": ["+1", "0", "−1"], "site": "2 of 6", "place_angstrom": [9.11, 10.71, 2.88], "bonds_of_the_In_that_was_there_in_r2scan": "O at 2.11, O at 2.18, O at 2.23, O at 2.26, O at 2.26, O at 2.27 Å", "the_host_cells_atoms_by_number_of_bonds_in_r2scan": {"Ga": {"4": 6, "5": 8, "6": 1}, "In": {"5": 10, "6": 5}, "O": {"3": 24, "4": 36}, "Zn": {"4": 9, "5": 6}}, "structure_before_relaxing_made_from_the_r2scan_host": {"lattice_angstrom": [[10.762, 0.066, 0.097], [0.063, 10.805, 0.177], [0.095, 0.18, 10.939]], "positions_angstrom": {"Ga1": [2.59, 1.94, 9.95], "Ga2": [9.46, 5.18, 1.3], "Ga3": [8.39, 5.13, 3.94], "Ga4": [1.26, 4.55, 8.1], "Ga5": [6.29, 9.72, 11.12], "Ga6": [4.01, 0.73, 1.12], "Ga7": [6.74, 2.55, 2.58], "Ga8": [10.68, 6.8, 5.81], "Ga9": [8.2, 8.57, 4.91], "Ga10": [0.87, 7.82, 10.65], "Ga11": [3.27, 10.95, 4.59], "Ga12": [10.82, 9.31, 8.26], "Ga13": [5.03, 8.96, 6.16], "Ga14": [10.84, 10.17, 5.41], "Ga15": [7.65, 3.0, 7.92], "In16": [9.28, 6.02, 9.02], "In17": [0.11, 2.49, 3.29], "In18": [4.53, 4.32, 8.61], "In19": [1.58, 4.73, 0.12], "In20": [3.79, 6.86, 1.08], "In21": [5.02, 1.25, 7.4], "In22": [2.47, 7.81, 7.76], "In23": [6.45, 4.66, 0.59], "In24": [7.12, 6.26, 6.6], "In25": [5.58, 7.35, 9.18], "In26": [9.94, 1.98, 0.24], "In27": [10.5, 1.49, 8.12], "In28": [7.66, 9.73, 8.04], "In29": [1.54, -0.77, 1.87], "O30": [0.79, 1.58, 9.8], "O31": [6.65, 2.2, 6.33], "O32": [8.01, 4.81, 7.81], "O33": [10.56, 5.55, 7.14], "O34": [3.7, 5.92, 4.23], "O35": [1.93, 3.27, 3.97], "O36": [2.5, 5.78, 7.56], "O37": [8.74, 2.41, 9.47], "O38": [5.19, 3.3, 3.35], "O39": [0.21, 6.23, 1.0], "O40": [3.24, 0.99, 2.78], "O41": [0.17, 4.73, 9.59], "O42": [0.91, 6.65, 4.17], "O43": [9.47, 10.35, 9.03], "O44": [1.7, 10.01, 4.28], "O45": [2.45, 6.85, 10.43], "O46": [6.78, 5.02, 4.88], "O47": [5.78, 6.3, 1.88], "O48": [5.98, 2.78, 8.81], "O49": [10.55, 3.63, 1.44], "O50": [3.52, 1.16, 5.84], "O51": [9.92, 0.97, 4.46], "O52": [4.34, 8.73, 8.19], "O53": [4.11, 3.74, 6.53], "O54": [4.89, 8.53, 10.82], "O55": [5.25, 6.01, 7.52], "O56": [10.02, 9.07, 4.0], "O57": [6.51, 7.97, 5.59], "O58": [0.98, 3.03, 7.03], "O59": [4.65, 9.75, 4.46], "O60": [8.87, 6.41, 2.65], "O61": [7.66, 8.47, 0.38], "O62": [3.41, 2.37, 0.53], "O63": [7.3, 1.08, 3.52], "O64": [8.87, 6.82, 5.34], "O65": [8.54, 0.46, 0.73], "O66": [9.07, 2.29, 6.86], "O67": [7.85, 4.05, 2.41], "O68": [2.81, 10.54, 0.41], "O69": [7.53, 7.61, 8.38], "O70": [5.66, 10.69, 1.51], "O71": [9.84, 4.11, 4.41], "O72": [6.04, 10.35, 6.89], "O73": [6.3, 2.59, 0.79], "O74": [10.92, 0.94, 1.97], "O75": [0.5, 8.24, 6.59], "O76": [1.64, 9.1, 9.21], "O77": [10.29, 7.79, 9.43], "O78": [2.63, 3.78, 9.35], "O79": [3.59, 0.92, 8.82], "O80": [8.37, 5.52, 10.86], "O81": [0.57, 10.71, 7.01], "O82": [2.87, 4.91, 1.76], "O83": [3.44, 7.96, 5.93], "O84": [5.09, 5.59, 10.27], "O85": [6.61, 10.75, 9.64], "O86": [8.71, 9.92, 6.14], "O87": [10.83, 8.96, 1.07], "O88": [7.55, 9.1, 3.23], "O89": [2.63, 8.15, 2.28], "Zn90": [9.31, 9.74, 10.92], "Zn91": [3.38, 3.04, 2.48], "Zn92": [2.5, 2.79, 5.85], "Zn93": [7.36, 7.53, 2.01], "Zn94": [2.01, 5.19, 3.55], "Zn95": [7.1, 1.61, 10.35], "Zn96": [2.75, 7.88, 4.16], "Zn97": [6.07, 10.35, 3.41], "Zn98": [5.56, 3.35, 5.28], "Zn99": [5.35, 5.39, 3.52], "Zn100": [10.04, 3.86, 6.28], "Zn101": [10.63, 7.55, 2.73], "Zn102": [8.13, 1.13, 5.47], "Zn103": [3.49, 9.87, 9.66], "Zn104": [3.84, 5.79, 6.11], "Zr105": [9.11, 10.71, 2.88]}}, "gap_in_hse06_ev": 2.61, "gap_in_r2scan_ev": 1.39, "levels": [{"charges": "+1/0", "above_valence_edge_in_hse06_ev": null, "below_conduction_edge_in_hse06_ev": null, "notes_on_hse06": ["Here there is no value, as a carrier is spread over the cell at charge 0."]}, {"charges": "0/−1", "above_valence_edge_in_hse06_ev": null, "below_conduction_edge_in_hse06_ev": null, "notes_on_hse06": ["Here there is no value, as a carrier is spread over the cell at charge 0 and −1."]}], "states_in_hse06": [{"charge": "+1", "unpaired_electrons": 0, "lowest_of_the_charges_tried_at_fermi_levels": "throughout the gap", "formation_energy_in_r2scan_ev": -6.36, "correction_included_in_hse06_ev": 0.18, "bonds_of_the_added_Zr": "O at 2.02, O at 2.10, O at 2.11, O at 2.13, O at 2.18, O at 2.21 Å", "unpaired_electrons_tried_in_either_method": [0], "starts": {"HSE06": 1, "r²SCAN": 6}, "largest_force_ev_per_angstrom": 0.022}, {"charge": "0", "unpaired_electrons": 1, "carriers": "some spread over the cell", "bonds_of_the_added_Zr": "O at 2.03, O at 2.10, O at 2.11, O at 2.13, O at 2.18, O at 2.22 Å", "atoms_with_most_spin": [{"atom": "In17", "spin": 0.03, "from_the_added_atom_angstrom": 3.3, "bonds": "O at 2.07, O at 2.12, O at 2.17, O at 2.17, O at 2.21 Å"}], "unpaired_electrons_tried_in_either_method": [1], "starts": {"HSE06": 2, "r²SCAN": 8}, "largest_force_ev_per_angstrom": 0.026}, {"charge": "−1", "unpaired_electrons": 0, "carriers": "some spread over the cell", "bonds_of_the_added_Zr": "O at 2.03, O at 2.09, O at 2.11, O at 2.14, O at 2.17, O at 2.22 Å", "other_minima": [{"uncorrected_energy_over_this_in_hse06_ev": 0.9, "unpaired_electrons": 2}], "unpaired_electrons_tried_in_either_method": [0, 2], "starts": {"HSE06": 4, "r²SCAN": 11}, "largest_force_ev_per_angstrom": 0.021}]}